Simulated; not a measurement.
{"formula": "Sc2S3", "space_group": "C2/m", "property": "point defect", "of": {"defect": "S vacancy", "site": ["S", "4i", 0.2622, 0, 0.7556]}, "method": {"name": "r²SCAN supercell at one k-point, searched from several starting structures in PBEsol, corrected for its size, and set against HSE06's band edges", "program": "VASP 6.6.1, with our DFT code for the band edges and the permittivity, and pydefect 0.10.1 for the correction", "known_error": "Seven anion vacancies' levels were 0.6 eV from measured ones on average; formation energies were 0.5 eV off for Schottky and Frenkel pairs, nearly all in halides, and a like calculation of neutral oxygen vacancies was 0.8 eV off."}, "notes": ["The remaining notes are on the crystal's structure and ground state.", "The gap in r²SCAN is typically 20 to 30% too narrow, by our tests."], "caution": "Some of these results are doubtful; see the notes after them.", "structure": {"cell": {"a": 6.404, "b": 11.076, "c": 6.37, "beta": 109.55}, "sites": [["Sc", "2a", 0, 0, 0], ["Sc", "2d", 0, 0.5, 0.5], ["Sc", "4g", 0, 0.3328, 0], ["S", "4i", 0.2622, 0, 0.7556], ["S", "8j", 0.2487, 0.338, 0.7595]], "relaxed_in": "r²SCAN", "starting_structure": "a calculated one from the Materials Project"}, "values": {"host_band_gap_eV": 1.92, "stable_charges": [2, 1, 0], "further_charges_may_be_stable": true, "transition_levels": [{"charges": "+2/+1", "above_valence_band_eV": 1.86, "below_conduction_band_eV": 0.06, "kind": "shallow donor"}, {"charges": "+1/0", "above_valence_band_eV": 1.9, "below_conduction_band_eV": 0.01, "kind": "shallow donor"}], "formation_energy_with_fermi_level_at_valence_band_top_eV": {"+2": -1.19, "+1": 0.67, "0": 2.57}, "formation_energy_with_fermi_level_in_mid_gap_eV": 0.72, "growth_for_these_energies": {"favours_the_defect": "most", "chemical_potentials_from_elements_at_0_K_eV": {"S": -1.86}, "in_equilibrium_with": ["solid Sc₃S₄ (structure by analogy)"]}, "opposite_growth": {"chemical_potentials_from_elements_at_0_K_eV": {"S": 0.0}, "in_equilibrium_with": ["elemental S"], "adds_to_formation_energy_eV": 1.86}}, "ground_state": {"method": "r²SCAN", "program": "our DFT code", "energy_above_hull_meV_per_atom": 0, "magnetic_order": "none"}, "notes_on_the_results": {"notes": ["Charges from +2 to 0 were calculated, in a supercell of 50 atoms whose images lie 10.4 Å apart. There, at one mean-value k-point, away from Γ, VASP relaxed six defect structures with PBEsol, and then, with r²SCAN, the best at each charge that the defect held. A relaxation stops, often at its first step in the second functional, once it is predicted to gain under 4 meV more in the first or 8 meV in the second, and that gain is counted. One that runs out of steps may have up to 50 meV left. The size correction (after Kumagai and Oba) uses a static permittivity of 20 to 22 by axis. Of two sites it is on the one that is lowest at a charge of +2, by 0.19 eV in PBEsol. Its other charges were started only there, and on another site its levels may differ.", "Aligned by the mean electrostatic potential, HSE06's valence-band top lies 0.30 eV below r²SCAN's, and its conduction-band bottom 0.29 eV above r²SCAN's, whose gap is 1.33 eV with the supercell's settings. Unless it is said below, a deep level stays put while those edges move, so its depth changes by that edge's shift.", "The level (+2/+1) is shallow: no deeper state of its electron was found by a search that began in PBEsol, and a hydrogen-like model with a calculated band mass of 0.47 free-electron masses binds it by roughly 0.06 eV. The level (+1/0) is shallow: no deeper state of its electron was found by a search that began in PBEsol, and a hydrogen-like model with a calculated band mass of 0.47 free-electron masses binds it by roughly 0.015 eV.", "At a charge of +2, its 4 nearest Sc (at first 2.57 to 2.64 Å away) move about 0.25 Å outwards.", "No run was made at a negative charge, since the search stops where PBEsol shows no level of the defect's own for more electrons, so such a state isn't ruled out.", "With the Fermi level less than 0.60 eV above the valence-band top its energy is below zero, so it would form until it had pushed the Fermi level back.", "Another form of this crystal is 4 meV per atom lower, so this one may be unstable to a distortion that this supercell can't hold."]}, "run_times": {"this_property": ["Our DFT code, r²SCAN single point (10 atoms, 36 k-points): 8 s on 4 vCPUs (AMD EPYC).", "Our DFT code, HSE06 single point with band energies (10 atoms, 80 k-points, bands at 2 k-points): 86 s on 16 vCPUs (AMD EPYC).", "Our DFT code, r²SCAN single point with band energies (10 atoms, 100 k-points, bands at 4 k-points): 8 s on 4 vCPUs (AMD EPYC).", "Our DFT code, r²SCAN DFPT Γ-point phonons, permittivity and Born charges with their ground state (10 atoms, 80 k-points, further k-points of its own for the field's response): 44 s on 16 vCPUs (AMD EPYC).", "pydefect, finite-size charge corrections, 5 runs: 2 to 4 s each on 4 vCPUs, summing to 15 s.", "Its runs, timed or not, include those on the perfect crystal, and any on an element, but not those behind its hull of competing phases."]}}